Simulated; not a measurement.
{"formula": "VPd6Au5", "space_group": "Immm", "property": "electric field gradients and quadrupole couplings", "method": {"name": "r²SCAN", "program": "our DFT code", "known_error": "These runs use our DFT code's usual PAW data, as the ground state did."}, "notes": ["The gradients are for atoms at rest. Vzz is the tensor's principal value of largest size. A coupling is the size of eQVzz/h, for the isotope's tabulated quadrupole moment Q (Stone, IAEA, INDC(NDS)-0833, 2021). A site's number counts its element's sites in the structure's order.", "Spin–orbit coupling is left out, which can move the gradients at and beside Au. In our tests it moved some heavy elements' by next to nothing, and Bi's in Bi₂Se₃ by over half.", "The gradients are those of the magnetic state, whose order, uneven filling of the orbitals or slight distortion can give a site a gradient or an asymmetry that the structure's symmetry forbids. Where it makes a site's atoms differ, the largest is given. An NQR line leaves out the hyperfine field of that order, which would split it.", "The remaining notes are on the crystal's structure and ground state.", "r²SCAN can give a metal moments that are too large, or that the real one lacks, and can choose the wrong order."], "caution": "Some of these results are doubtful; see the notes after them.", "structure": {"cell": {"a": 4.052, "b": 7.758, "c": 12.126}, "sites": [["V", "2a", 0, 0, 0], ["Pd", "4h", 0, 0.2574, 0.5], ["Pd", "8l", 0, 0.2452, 0.1637], ["Au", "2d", 0.5, 0, 0.5], ["Au", "4i", 0, 0, 0.3337], ["Au", "4j", 0.5, 0, 0.1639]], "relaxed_in": "r²SCAN", "starting_structure": "a guess, made by putting other elements into another crystal's structure, and relaxing or resizing it with learned potentials"}, "values": {"sites": {"V": {"Vzz_1e21_V_per_m2": -1.24, "asymmetry": 0.14, "isotope": "51V", "quadrupole_coupling_size_MHz": 1.56, "highest_NQR_line_MHz": 0.335}, "Pd1": {"Vzz_1e21_V_per_m2": -4.72, "asymmetry": 0.02, "isotope": "105Pd", "quadrupole_coupling_size_MHz": 75.3, "highest_NQR_line_MHz": 22.6}, "Pd2": {"Vzz_1e21_V_per_m2": 4.66, "asymmetry": 0.35, "isotope": "105Pd", "quadrupole_coupling_size_MHz": 74.3, "highest_NQR_line_MHz": 21.8}, "Au1": {"Vzz_1e21_V_per_m2": -2.13, "asymmetry": 0.0, "Vzz_axis": "along c", "isotope": "197Au", "quadrupole_coupling_size_MHz": 28.2, "highest_NQR_line_MHz": 14.1}, "Au2": {"Vzz_1e21_V_per_m2": 1.12, "asymmetry": 0.87, "Vzz_axis": "along c", "isotope": "197Au", "quadrupole_coupling_size_MHz": 14.8, "highest_NQR_line_MHz": 8.26}, "Au3": {"Vzz_1e21_V_per_m2": -7.11, "asymmetry": 0.46, "Vzz_axis": "along b", "isotope": "197Au", "quadrupole_coupling_size_MHz": 94.0, "highest_NQR_line_MHz": 48.6}}}, "ground_state": {"method": "r²SCAN", "program": "our DFT code", "energy_above_hull_meV_per_atom": 0, "magnetic_order": "antiferromagnetic", "kind_of_order_is_decided_in_this_method": false}, "notes_on_the_results": {"notes": ["At Au1, a coarser mesh of k-points changes the gradient by 9%.", "At Au2, a coarser mesh of k-points changes the gradient by 7%.", "By Löwdin's projections in our DFT code, Au1's d orbitals hold 9.74 electrons, and dxy + dx²−y² − (dxz + dyz)/2 − dz² is +0.01, with z along the axis of Vzz; Au2's d orbitals hold 9.73 electrons, and dxy + dx²−y² − (dxz + dyz)/2 − dz² is +0.01, with z along the axis of Vzz; Au3's d orbitals hold 9.69 electrons, and dxy + dx²−y² − (dxz + dyz)/2 − dz² is −0.03, with z along the axis of Vzz. These counts move charge from anions to cations, so they compare only between sites with like neighbours, and to about 0.03 electron. A positive imbalance makes Vzz more positive, but uneven p orbitals, which aren't counted, often outweigh it.", "The gradient at Pd1 and Pd2 is what is left of large parts that cancel. In our repeats of gradients over 0.3 × 10²¹ V/m² that passed our other checks, our DFT code's and VASP's sizes differed by over a quarter at 3 of 36 sites of Pd.", "The gradient at Au1, Au2 and Au3 is less sure than the known error says. Those of linear gold(I) were 11 to 38% too small, and those of square-planar gold(III) up to 1.9 mm/s off, most of all where the measured one is near zero.", "At V, Pd1 and Pd2, a coarser mesh of k-points may change the gradient by up to a quarter, or by 0.04 × 10²¹ V/m² where it is small.", "Where the asymmetry is near 1, Vzz's sign and axis say little.", "The remaining notes are on the crystal's structure and ground state.", "The magnetic order is undecided, since the states that were compared may fill their orbitals differently."]}, "run_times": {"this_property": ["Our DFT code, r²SCAN single point with electric field gradients (24 atoms, 540 k-points, spin-polarised): 13 min on 16 vCPUs (Intel Xeon).", "Our DFT code, r²SCAN single point with electric field gradients on a coarser k-mesh as a check (24 atoms, 240 k-points, spin-polarised): 3.7 min on 16 vCPUs (Intel Xeon).", "Our DFT code, r²SCAN single point, with its SCF unconverged (24 atoms, 240 k-points, spin-polarised): 7.9 min on 16 vCPUs (AMD EPYC).", "Our DFT code, r²SCAN single point (24 atoms, 240 k-points, spin-polarised): 10 min on 32 vCPUs (AMD EPYC).", "Together these used 12 vCPU-hours."]}}